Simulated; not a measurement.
{"formula": "VSiO3", "space_group": "C2/c", "property": "surface energy and band edges", "of": {"face": "(1 1 0)", "termination": "O, with V at 0.39 Å beneath it as cut"}, "method": {"name": "r²SCAN+U (U = 1 eV on V) on a slab, with HSE06 for the band edges that are marked so", "program": "dft", "known_error": "Magnets with a gap are untested, and on ten faces of other crystals ionisation energies were on average 0.8 eV too low in r²SCAN and 0.4 eV off in HSE06, and up to 1.7 and 1.1 too low. No slab in those tests had a U."}, "notes": ["The slab was started in the crystal's magnetic order, and no other was tried at the face.", "The band edges are the crystal's own, and leave out the face's states in the gap.", "The moments are sizes, for each element's outermost atoms, however deep those lie. Each is within a sphere whose radius is about 0.4 of its atom's shortest bond, so a change in that bond at the face changes the value by that alone.", "The cut breaks 18.5 V–O (2.13 to 2.18 Å) bonds per nm², for the two new faces together.", "With a U, the d or f electrons at a face may have several states, and no other was sought.", "The slab is bare and stoichiometric. A learned potential (PET-OMat) chose its cut and starting positions, from which r²SCAN+U relaxed it, with its middle held. A reconstruction may have been missed.", "The remaining notes are on the crystal's structure and ground state.", "In our tests on oxides, the gap in r²SCAN with a U missed measured ones by 0.5 eV on average, and was about as often too wide as too narrow.", "r²SCAN+U can choose the wrong magnetic order, or give one to a crystal that really has none."], "structure": {"cell": {"a": 9.578, "b": 8.985, "c": 4.973, "beta": 100.28}, "sites": [["V", "4e", 0, 0.0936, 0.25], ["V", "4e", 0, 0.7263, 0.25], ["Si", "8f", 0.2007, 0.4103, 0.2916], ["O", "8f", 0.1248, 0.2679, 0.1453], ["O", "8f", 0.1272, 0.0928, 0.6483], ["O", "8f", 0.1475, 0.4434, 0.5891]], "relaxed_in": "r²SCAN+U (U = 1 eV on V)", "starting_structure": "a calculated one from the Materials Project", "slab": {"atoms": 60, "thickness_A": 19.5, "surface_cell": {"a": 4.97, "b": 6.57, "gamma": 82.5}}}, "values": {"surface_energy_J_per_m2": 1.33, "ionisation_energy_eV": 4.31, "electron_affinity_eV": 1.76, "ionisation_energy_hse06_eV": 4.84, "electron_affinity_hse06_eV": 1.4, "gap_at_face_eV": 1.5, "empty_surface_states_below_conduction_bottom_eV": 1.04, "tensile_surface_stress_averaged_over_directions_N_per_m": 1.3, "outer_atoms_move_out_from_slab_middle_A": {"O": 0.01}, "moment_within_spheres_of_topmost_atoms_μB": {"V": 2.03}, "their_moment_within_spheres_in_the_crystal_μB": {"V": 2.18}}, "ground_state": {"method": "r²SCAN+U", "program": "dft", "energy_above_hull_meV_per_atom": 19, "magnetic_order": "antiferromagnetic"}, "run_times": {"this_property": ["The learned potential PET-OMat, first guess at the structure, which DFT may not use (20 atoms): 7 s on 4 vCPUs (AMD EPYC).", "The learned potential PET-OMat, screening and relaxations of candidate slabs, 4 runs: from 75 s (at most 96 atoms, 1 face) to 10 min (at most 96 atoms, 12 faces) on 16 vCPUs (AMD EPYC), summing to 21 min.", "r²SCAN+U relaxation in a fixed cell, 6 runs (spin-polarised, cell with vacuum): from 52 s (40 atoms, 12 k-points, 5 steps) to 3.3 min (100 atoms, 16 k-points, 6 steps) on 16 vCPUs (AMD EPYC), summing to 8.7 min.", "r²SCAN+U single point, 12 runs (spin-polarised): from 15 s (20 atoms, 80 k-points) to 6.1 min (100 atoms, 25 k-points, cell with vacuum) on 16 vCPUs (AMD EPYC), summing to 16 min.", "r²SCAN+U single point with band energies, 3 runs (spin-polarised, cell with vacuum): from 2.6 min (60 atoms, 20 k-points, bands at 29 k-points) to 7.9 min (100 atoms, 25 k-points, bands at 20 k-points) on 16 vCPUs (AMD EPYC), summing to 14 min.", "r²SCAN+U single point with band energies (20 atoms, 45 k-points, bands at 1 k-point, spin-polarised): 27 s on 4 vCPUs (AMD EPYC).", "HSE06 single point with band energies (20 atoms, 45 k-points, bands at 2 k-points, spin-polarised): 66 s on 16 vCPUs (AMD EPYC).", "HSE06 single point, 3 runs (spin-polarised, cell with vacuum): from 1.7 min (40 atoms, 6 k-points) to 4.7 min (60 atoms, 9 k-points) on 16 vCPUs (AMD EPYC), summing to 9.9 min.", "Together these used 19 vCPU-hours.", "These runs were for 3 cuts of its faces together."]}}